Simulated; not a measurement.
{"fragment": "C", "formula": "C", "face": "tetragonal MoSi₂(110)", "about": "Part of a network of reactions for the thermal atomic layer deposition of MoSi2 on itself. The slab was cut from the crystal at rev-vdW-DF2's lattice (a = 3.215, c = 7.867 Å), and is 6.8 Å thick, with its lowest 50% of atoms held and Mo and Si outermost. In rev-vdW-DF2 its surface energy is 8% above that of the lowest face that was tried, (112), at chemical potentials midway between those of the film's equilibria with its two neighbouring solids. In rev-vdW-DF2's tests of this slab with Cl, CO and an adatom, a finer k-mesh than the energies' moved an energy of adsorption by up to 0.005 eV (0.2%), a wider cell (where the site was the same) by 0.007 eV (0.3%), and more held layers by 0.04 eV (2.1%), where the percentages are of those energies' mean size. The film is taken to be this form of the crystal, though it may grow in another, or be amorphous.", "method": "Plane-wave PAW DFT. rev-vdW-DF2 made the structures and vibrations, from starts that learned potentials proposed, and r²SCAN+rVV10, optB88-vdW and RPBE are single points on those structures. optB88-vdW is close kin to rev-vdW-DF2, so their agreement shows little, and RPBE has no dispersion, so it binds large fragments too weakly. A star marks what is adsorbed. Each fragment is alone in its cell on a clean face, where a film that grows is crowded and rough. Energies are electronic, with no zero-point energy unless they say so. The slab is Mo28Si56, with its lowest 42 atoms held, in a cell of 1.25 nm² by 20 Å, with a dipole correction. Its k-mesh is 2×2 shifted for structures and 3×3 for energies, which are extrapolated from a Gaussian smearing of 0.2 eV. Each energy had a search for lower electronic states. rev-vdW-DF2's also tested for a magnet, and the other methods have spin only where it found one. Free molecules and solids were relaxed in rev-vdW-DF2 too, in cells and meshes of their own, and each method has one cutoff for them and the slab. Atoms count as bonded within 1.22 times the sum of their covalent radii plus 0.1 Å, and hollows of different stacking aren't told apart. Wavenumbers are with the slab held still, so by the reduced mass the stretch of a bond to one of its atoms is too low, by up to about half where that atom is much the lighter.", "search": "The learned potential PET-MAD relaxed 32 starts, which were made by docking it at random sites. Another learned potential relaxed 48 more starts. DFT relaxed 2 of the proposed structures.", "known_errors": ["Against 9 binding energies of H, O and small molecules on Ru, Rh and Ir, derived from measurements, the mean absolute error was 0.33 eV (29% of the mean size) in rev-vdW-DF2, 0.49 (43%) in r²SCAN+rVV10, 0.33 (29%) in optB88-vdW and 0.29 (25%) in RPBE. In rev-vdW-DF2, all of them were too strong. RPBE's error is mostly that of NH₃ and two alkanes, which it binds too weakly or not at all. In rev-vdW-DF2, 7 differences between them of over 0.2 eV (0.61 on average) were 25% off, and 100% had the right sign. So rev-vdW-DF2 missed our pass mark (0.2 eV and 25%, with differences under 50% off and 85% right in sign). Trends between faces are barely tested. No measured case had a halogen, a precursor or a large ligand, or was on Mo or a compound.", "A random 75 early fragments were searched again, about three times as hard and from another seed. In rev-vdW-DF2 that found a state over 0.1 eV lower (3% of a mean formation energy) in 6 of them, by at most 0.8 eV. The larger ones among them had had about 50 to 65 starts on PET-MAD, where later ones have 112."], "formation_energy_eV": {"reaction": "CH4(g) → C* + 2 H2(g)", "rev-vdW-DF2": 1.41, "r²SCAN+rVV10": 1.46, "optB88-vdW": 1.38, "RPBE": 1.77, "range": "0.39 eV, 26% of their mean size (0.08 eV without RPBE)", "signs": "agree"}, "in_rev-vdW-DF2": {"bonded": "C to 2 Mo and 2 Si", "bonds_to_the_slab_Å": {"C1–Si(s)": [1.78, 1.78], "C1–Mo(s)": [2.35, 2.36]}, "bader_charge_e": -2.11, "work_function_eV": {"clean": 4.45, "with_it": 4.65}, "d_band_centre_of_the_bonded_atoms_when_clean_eV": -0.11, "largest_move_of_a_slab_atom_Å": 0.29, "wavenumbers_cm-1": "240 486 877", "poses_and_their_eV_above_it_on_the_structures_mesh": [["C to 2 Mo and 2 Si", 0.0], ["C to 2 Mo and 2 Si", 0.46]], "structure_Å": "C1 0.00 0.00 0.83; Si(s) -0.52 1.52 0.05; Si(s) 0.51 -1.52 0.05; Mo(s) 2.03 0.73 -0.09; Mo(s) -2.05 -0.74 -0.09"}, "run_times": ["a search for a fragment's poses with the learned potential PET-MAD (85 atoms): 51 s on 16 vCPUs (Intel Xeon).", "relaxations with a learned potential, and not DFT (85 atoms): 10 s on one shared H100.", "rev-vdW-DF2 relaxation of a slab, 3 runs (84 to 85 atoms): 23 to 103 s each on 16 vCPUs (AMD EPYC, Intel Xeon).", "rev-vdW-DF2 single point on a slab, with a search for lower electronic states, 3 runs (84 to 85 atoms): 59 to 404 s each on 16 vCPUs (AMD EPYC, Intel Xeon).", "r²SCAN+rVV10 single point on a slab, with a search for lower electronic states, 2 runs (84 to 85 atoms): 150 to 240 s each on 16 vCPUs (AMD EPYC, Intel Xeon).", "optB88-vdW single point on a slab, with a search for lower electronic states, 2 runs (84 to 85 atoms): 64 to 95 s each on 16 vCPUs (Intel Xeon).", "RPBE single point on a slab, with a search for lower electronic states, 2 runs (84 to 85 atoms): 27 to 38 s each on 16 vCPUs (AMD EPYC, Intel Xeon).", "rev-vdW-DF2 force constants of an adsorbate by finite differences in the DFT code (85 atoms): 64 s on 16 vCPUs (AMD EPYC)."]}